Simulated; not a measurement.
{"formula": "Zr2Fe21B6", "space_group": "Fm-3m", "property": "Bader charges", "method": {"name": "r²SCAN, with Bader's analysis of the density", "program": "our DFT code", "known_error": "In our tests on over 100 crystals, our DFT code's and VASP's mean charges of an element differed by 0.01 e in the median, and by about 0.3 e at most, in perchlorates, where our DFT code's match a calculation with all the electrons."}, "notes": ["Sites are numbered by element in the order of the structure's list, and are given only where an element's atoms differ by 0.05 e or more.", "A Bader charge is not an oxidation state: in a salt it's usually smaller, and in an alloy it also counts how the atoms share the space.", "Our own script averages the atoms' charges, and gives any maximum of the density on a bond between two like atoms of a non-metal or metalloid to those atoms.", "Electrons between the atoms, as in an electride, count as an atom's unless the density has a maximum there.", "The remaining notes are on the crystal's structure and ground state.", "r²SCAN puts the magnetic metals Cr, Fe and Co too low in energy beside many of their compounds, so one that has been made can seem unstable, most of all where that element is among its competing phases.", "r²SCAN can give a metal moments that are too large, or that the real one lacks, and can choose the wrong order."], "values": {"mean_charges_e": {"Zr": 1.47, "Fe": 0.13, "B": -0.93}, "charges_of_unlike_sites_e": {"Fe1": 0.3, "Fe2": 0.12, "Fe3": 0.11}, "mean_basin_volumes_Å3": {"Zr": 12.9, "Fe": 11.3, "B": 9.1}}, "structure": {"cell": {"a": 10.825}, "sites": [["Zr", "8c", 0.25, 0.25, 0.25], ["Fe", "4a", 0, 0, 0], ["Fe", "32f", 0.3874, 0.3874, 0.3874], ["Fe", "48h", 0, 0.1721, 0.1721], ["B", "24e", 0.2717, 0, 0]], "relaxed_in": "r²SCAN", "starting_structure": "a calculated one from the Alexandria database"}, "ground_state": {"method": "r²SCAN", "program": "our DFT code", "energy_above_hull_meV_per_atom": 91, "magnetic_order": "ferrimagnetic"}, "run_times": {"this_property": ["Our DFT code, r²SCAN single point with Bader charges (29 atoms, 7×7×7 k-mesh, spin-polarised): 88 s on 16 vCPUs (Intel Xeon)."]}}